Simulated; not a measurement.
{"material": "Pnma CaZrO₃(010) on Fm-3m Pt(100)", "what": "A dielectric film's permittivity, and the inverse capacitance of its ideal interface, calculated in r²SCAN+rVV10", "check_against_measurements": "The interface capacitance from this method failed its check against measurements, so it is only an ideal, abrupt interface's and shouldn't be taken for a real device's. On six measured capacitors it did worse than guessing, being about 60 m²/F too low for two of amorphous Al₂O₃, for which sapphire stood in, and from 7 too low to 9 too high for the others. The permittivities were far better than guessing, but also missed the bars that were set beforehand: the static one through a few crystals with soft modes, and the electronic one narrowly.", "cell": {"method": "Both lattices are from r²SCAN+rVV10 in VASP, and the electrode is strained to fit the film. This is the pair's smallest fit, whose faces needn't be those that would grow. The learned potential PET-MAD, with D3's dispersion, relaxed 32 placings and chose the endings and how the two lie. r²SCAN+rVV10 in our DFT code then relaxed the stack to 0.01 eV/Å, within any symmetry that it nearly had, and with the electrode's last 3 Å held where that potential left it. The DFT runs have no spin. It wasn't searched for unstable modes, and nothing tests whether the two would react.", "film": {"bulk_lattice_lengths_A": [5.766, 7.999, 5.572], "atoms": 70, "thickness_between_outer_atoms_A": 26.1, "plane_at_the_interface_before_relaxing": "2 Zr and 2 O"}, "electrode": {"bulk_lattice_lengths_A": [3.935, 3.935, 3.935], "atoms": 20, "thickness_between_outer_atoms_A": 7.6, "plane_at_the_interface_before_relaxing": "4 Pt", "strain_in_the_plane": "+3.6% and +0.1%"}, "shortest_distance_across": "2.06 Å, from the electrode's Pt to the film's O"}, "definitions": "The permittivity is along the film's normal. For a film of thickness t, 1/C per area is t/(ε ε₀) plus this one interface's inverse capacitance, and a capacitor's other interface adds its own. t counts from where the film would begin if all its atoms had the density of its middle, and each Å by which that plane is moved into the film adds 11.29/ε m²/F. A negative value only means that the film acts thinner than t. The added oxide thickness is the same quantity in Å of SiO₂. The electrode's imperfect screening is included. A small part of that, the Fermi level's rise within its bands, was worked out from its levels outside the program. Here t counts from 1.07 Å above the electrode's highest atom. Our DFT code's own output counts t from the input's dielectric_boundary, midway between the two sides, and lacks that small part, so it prints another value.", "with_relaxed_ions": {"method": "r²SCAN+rVV10, on 5×5 k-points with 0.15 eV of Gaussian smearing. A charged sheet over the film draws in 3×10¹² electrons per cm², and the values come from a straight line through the potential's change in the film. The ions relax in its field, at 0 K, with the film free along its normal and in shear but clamped in its plane. Constant forces cancel those that the first relaxation left.", "program": "Our DFT code (PAW, 500 eV)", "known_error": "The permittivity was a median of 4% from measurements at room temperature, on 39 crystals, but four of the five measured above 30 came out 18 to 110% too high. The inverse capacitance failed its check, and in trials on about 40 stacks a thicker film, a tighter relaxation or an electrode's finer k-mesh moved it by up to 0.8 m²/F, but for one that then fell into another structure.", "warnings": ["Some of these results are doubtful; see the notes after them."], "errors_from_the_lines_bend_and_any_leak_alone": {"permittivity": 0.1, "inverse_capacitance_m2_per_F": 0.009}, "static_permittivity": 47.0, "inverse_interface_capacitance_m2_per_F": 0.2, "added_oxide_thickness_A": 0.1, "notes_on_the_results": {"warnings": ["So high a permittivity rests on a soft mode, and is very sensitive to the lattice and the temperature."]}}, "with_frozen_ions": {"method": "r²SCAN+rVV10, on 5×5 k-points with 0.15 eV of Gaussian smearing. A charged sheet over the film draws in 3×10¹² electrons per cm², and the values come from a straight line through the potential's change in the film. The ions are frozen.", "program": "Our DFT code (PAW, 500 eV)", "known_error": "The permittivity was 5% too high on average, against 36 measured crystals. This inverse capacitance wasn't compared with measurements. A k-mesh twice as fine moved it by up to 0.3 m²/F on ten electrodes. VASP repeated it within 0.5 on five of the six stacks that had a value in both codes.", "errors_from_the_lines_bend_and_any_leak_alone": {"permittivity": 0.009, "inverse_capacitance_m2_per_F": 0.08}, "electronic_permittivity": 4.23, "inverse_interface_capacitance_m2_per_F": -2.0, "added_oxide_thickness_A": -0.7}, "bulk_crystal": {"method": "The dielectric response of the film's bulk crystal in r²SCAN+rVV10, along the film's normal, at 0 K and in a fixed cell", "program": "our DFT code", "known_error": "Against measurements, the electronic value was 5% too high on average (41 crystals). The static one was a median of 5% off (43), but up to 60% too high where a mode is soft, and over three times too high in rutile.", "warnings": ["Some of these results are doubtful; see the notes after them."], "pressure_at_this_lattice_GPa": -0.7, "static_permittivity": 49.4, "electronic_permittivity": 4.23, "notes_on_the_results": {"warnings": ["The static dielectric tensor may be off by 0.2% because a polar mode is soft. Rerun with .accuracy('high') and without any SCF tolerance, then compare the two tensors."]}}, "structure": {"about": "As relaxed above. The first 70 atoms are the film's.", "cell_in_the_plane_A": [[5.572, 0.0], [0.0, 5.766]], "symbols": "Ca Ca O O O O Zr Zr O O Ca Ca O O O O Zr Zr O O Ca Ca O O O O Zr Zr O O Ca Ca O O O O Zr Zr O O Ca Ca O O O O Zr Zr O O Ca Ca O O O O Zr Zr O O Ca Ca O O O O Zr Zr O O Pt Pt Pt Pt Pt Pt Pt Pt Pt Pt Pt Pt Pt Pt Pt Pt Pt Pt Pt Pt", "positions_A": "2.92 0.32 41.64; 5.44 3.21 41.64; 3.33 2.55 41.82; 5.03 5.43 41.82; 1.05 1.73 40.31; 1.74 4.62 40.31; 0.02 -0.02 39.89; 2.77 2.87 39.89; 4.53 3.92 39.46; 3.83 1.04 39.46; 2.85 5.43 37.84; 5.51 2.55 37.84; 2.19 3.09 37.85; 0.60 0.21 37.85; 3.89 1.12 36.32; 4.47 4.00 36.32; 2.79 2.85 35.86; 0.00 -0.03 35.86; 1.69 4.58 35.40; 1.10 1.70 35.40; 2.71 0.27 33.86; 0.08 3.15 33.86; 3.39 2.61 33.86; 4.96 5.49 33.86; 1.10 1.70 32.33; 1.69 4.58 32.33; 0.00 -0.03 31.87; 2.79 2.85 31.87; 4.47 4.00 31.41; 3.88 1.12 31.41; 2.86 5.43 29.87; 5.50 2.55 29.87; 2.18 3.09 29.87; 0.61 0.21 29.87; 3.89 1.12 28.34; 4.47 4.00 28.34; 2.79 2.85 27.88; 0.00 -0.03 27.88; 1.69 4.58 27.42; 1.10 1.70 27.42; 2.71 0.27 25.88; 0.08 3.15 25.88; 3.40 2.61 25.88; 4.96 5.49 25.88; 1.10 1.70 24.35; 1.68 4.58 24.35; 0.00 -0.03 23.89; 2.79 2.85 23.89; 4.48 4.00 23.42; 3.88 1.12 23.42; 2.86 5.44 21.88; 5.50 2.55 21.88; 2.19 3.10 21.89; 0.60 0.21 21.89; 3.88 1.12 20.33; 4.48 4.00 20.33; 2.77 2.85 19.90; 0.01 5.74 19.90; 1.72 4.62 19.49; 1.07 1.74 19.49; 2.75 0.24 17.90; 0.03 3.12 17.90; 3.35 2.64 17.88; 5.01 5.52 17.88; 1.20 1.56 16.54; 1.59 4.45 16.54; 0.08 5.73 15.93; 2.70 2.85 15.93; 4.44 4.00 15.67; 3.92 1.12 15.67; 4.18 4.11 6.00; 0.00 2.66 7.85; 4.18 4.10 9.72; 5.55 2.64 11.62; 4.22 4.07 13.63; 1.39 4.11 6.00; 2.79 2.66 7.85; 1.39 4.10 9.74; 2.82 2.66 11.61; 1.41 4.08 13.46; 4.18 1.22 6.00; 0.00 5.54 7.85; 4.17 1.22 9.72; 5.53 5.54 11.61; 4.14 1.19 13.63; 1.39 1.22 6.00; 2.79 5.54 7.85; 1.39 1.22 9.74; 2.81 5.53 11.62; 1.37 1.20 13.46"}, "run_times": ["structure search with the learned potential PET-MAD and D3 (90 atoms): 222 s on 16 vCPUs (AMD EPYC).", "r²SCAN+rVV10 relaxation of the stack in our DFT code (90 atoms): 225 s on 16 vCPUs (AMD EPYC).", "r²SCAN+rVV10 gating of the stack with frozen ions in our DFT code (90 atoms): 431 s on 16 vCPUs (AMD EPYC).", "r²SCAN+rVV10 gating of the stack with relaxed ions in our DFT code (90 atoms): 886 s on 32 vCPUs (AMD EPYC).", "r²SCAN+rVV10 dielectric response of the bulk crystal in our DFT code (20 atoms): 109 s on 16 vCPUs (AMD EPYC)."]}